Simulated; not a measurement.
{"fragment": "cyclo[CH2CH2CH2CH2CH2CH]", "formula": "C6H11", "face": "Ir(111)", "about": "Part of a network of reactions for the thermal atomic layer deposition of Ir on itself. The slab was cut from the crystal at rev-vdW-DF2's lattice (a = 3.859 Å), and is 11.1 Å thick, with its lowest 67% of atoms held. In rev-vdW-DF2's tests of this slab with Cl, CO and an adatom, a finer k-mesh than the energies' moved an energy of adsorption by up to 0.02 eV (1.0%), a wider cell (where the site was the same) by 0.05 eV (2.3%), and more held layers by 0.06 eV (2.9%), where the percentages are of those energies' mean size.", "method": "Plane-wave PAW DFT. rev-vdW-DF2 made the structures and vibrations, from starts that learned potentials proposed, and r²SCAN+rVV10, optB88-vdW and RPBE are single points on those structures. optB88-vdW is close kin to rev-vdW-DF2, so their agreement shows little, and RPBE has no dispersion, so it binds large fragments too weakly. A star marks what is adsorbed. Each fragment is alone in its cell on a clean face, where a film that grows is crowded and rough. Energies are electronic, with no zero-point energy unless they say so. The slab is Ir96, with its lowest 64 atoms held, in a cell of 1.03 nm² by 30 Å, with a dipole correction. Its k-mesh is 2×2 shifted for structures and 3×3 shifted for energies, which are extrapolated from a Gaussian smearing of 0.2 eV. Each energy had a search for lower electronic states. rev-vdW-DF2's also tested for a magnet, and the other methods have spin only where it found one. Free molecules and solids were relaxed in rev-vdW-DF2 too, in cells and meshes of their own, and each method has one cutoff for them and the slab. Atoms count as bonded within 1.22 times the sum of their covalent radii plus 0.1 Å, and hollows of different stacking aren't told apart. Wavenumbers are with the slab held still, so by the reduced mass the stretch of a bond to one of its atoms is too low, by up to about half where that atom is much the lighter.", "search": "The learned potential PET-MAD relaxed 64 starts, which were made by docking it at random sites. It then tried 32 changes to the lowest. Another learned potential relaxed 96 more starts. DFT relaxed 2 of the proposed structures.", "known_errors": ["Against 9 binding energies of H, O and small molecules on Ru, Rh and Ir, derived from measurements, the mean absolute error was 0.33 eV (29% of the mean size) in rev-vdW-DF2, 0.49 (43%) in r²SCAN+rVV10, 0.33 (29%) in optB88-vdW and 0.29 (25%) in RPBE. In rev-vdW-DF2, all of them were too strong. RPBE's error is mostly that of NH₃ and two alkanes, which it binds too weakly or not at all. In rev-vdW-DF2, 7 differences between them of over 0.2 eV (0.61 on average) were 25% off, and 100% had the right sign. So rev-vdW-DF2 missed our pass mark (0.2 eV and 25%, with differences under 50% off and 85% right in sign). Trends between faces are barely tested. No measured case had a halogen, a precursor or a large ligand, or was on Mo or a compound.", "A random 75 early fragments were searched again, about three times as hard and from another seed. In rev-vdW-DF2 that found a state over 0.1 eV lower (3% of a mean formation energy) in 6 of them, by at most 0.8 eV. The larger ones among them had had about 50 to 65 starts on PET-MAD, where later ones have 112."], "first_starts_that_became_something_else_on_PET-MAD": {"cyclo[CH2CH2CH2CH2CHCH]* + H*": 2}, "formation_energy_eV": {"reaction": "6 CH4(g) → cyclo[CH2CH2CH2CH2CH2CH]* + 6.5 H2(g)", "rev-vdW-DF2": 3.49, "r²SCAN+rVV10": 3.82, "optB88-vdW": 3.47, "RPBE": 5.8, "range": "2.33 eV, 56% of their mean size (0.35 eV without RPBE)", "signs": "agree"}, "in_rev-vdW-DF2": {"bonded": "C to 1 Ir", "bonds_to_the_slab_Å": {"C1–Ir(s)": [2.16]}, "own_bonds_Å": {"C1–C3": 1.53, "C3–C6": 1.52, "C6–C9": 1.52, "C9–C12": 1.52, "C1–C15": 1.53, "C12–C15": 1.52}, "bader_charge_e": 0.02, "bader_charges_e": {"C1": -0.1, "C3": 0.04, "C6": 0.03, "C9": 0.05, "C12": 0.03, "C15": 0.04}, "work_function_eV": {"clean": 5.75, "with_it": 4.74}, "d_band_centre_of_the_bonded_atoms_when_clean_eV": -2.13, "largest_move_of_a_slab_atom_Å": 0.16, "wavenumbers_cm-1": "63 77 93 141 198 221 311 344 429 443 461 584 725 782 809 850 851 863 943 1010 1015 1029 1040 1081 1088 1099 1165 1205 1214 1232 1270 1294 1296 1324 1328 1342 1347 1384 1391 1423 2483 2506 2815 2818 2867 2871 2902 2914 2962 2968 2970", "poses_and_their_eV_above_it_on_the_structures_mesh": [["C to 1 Ir", 0.0], ["C to 1 Ir", 0.1]], "structure_Å": "C1 0.00 0.00 2.31; H2 0.95 0.55 2.43; C3 0.14 -1.36 2.99; H4 0.55 -1.19 4.01; H5 0.91 -1.98 2.47; C6 -1.16 -2.13 3.12; H7 -1.52 -2.43 2.09; H8 -1.01 -3.09 3.63; C9 -2.27 -1.31 3.77; H10 -3.23 -1.86 3.74; H11 -2.03 -1.17 4.84; C12 -2.42 0.06 3.12; H13 -2.86 -0.10 2.08; H14 -3.19 0.67 3.63; C15 -1.11 0.81 2.99; H16 -1.26 1.78 2.48; H17 -0.75 1.06 4.02; Ir(s) -0.15 -0.08 0.16"}, "run_times": ["a search for a fragment's poses with the learned potential PET-MAD (113 atoms): 381 s on 16 vCPUs (AMD EPYC).", "relaxations with a learned potential, and not DFT (113 atoms): 14 s on one shared H100.", "rev-vdW-DF2 relaxation of a slab, 3 runs (96 to 113 atoms): 58 to 264 s each on 16 vCPUs (AMD EPYC).", "rev-vdW-DF2 single point on a slab, with a search for lower electronic states, 3 runs (96 to 113 atoms): 37 to 481 s each on 16 vCPUs (AMD EPYC).", "r²SCAN+rVV10 single point on a slab, with a search for lower electronic states, 2 runs (96 to 113 atoms): 258 to 276 s each on 16 vCPUs (AMD EPYC).", "optB88-vdW single point on a slab, with a search for lower electronic states, 2 runs (96 to 113 atoms): 70 to 89 s each on 16 vCPUs (AMD EPYC).", "RPBE single point on a slab, with a search for lower electronic states, 2 runs (96 to 113 atoms): 52 to 70 s each on 16 vCPUs (AMD EPYC).", "rev-vdW-DF2 force constants of an adsorbate by finite differences in the DFT code, 3 runs (113 atoms): 679 to 924 s each on 16 vCPUs (AMD EPYC)."]}